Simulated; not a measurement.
{"formula": "Ca2TiO4", "space_group": "Pnma", "property": "electronic permittivity and Born charges", "method": {"name": "HSE06 perturbation theory, with the ions held, on the structure from r²SCAN", "program": "dft", "known_error": "In our tests of HSE06 on 19 crystals without moments, the electronic permittivity was typically 2% from the measured one, and at worst 35% too low."}, "notes": ["The indices and the reflectance, at normal incidence, hold well below the gap and above the vibrations, and the polarisability is by Clausius and Mossotti's relation. A single permittivity is a mean over directions, and the single index and the reflectance follow from the mean electronic permittivity. The principal indices are listed lowest first, and the birefringence is their spread.", "Tensors have x along a and y in the plane of a and b, and a Born tensor is that of the atom at its site's listed position, with a row for each direction of the field. An element's sites are numbered in the structure's order.", "The structure's stability wasn't tested in HSE06.", "The remaining notes are on the crystal's structure and ground state.", "In a wide-gap oxide of Ti, V, Nb, Ta, Mo or W, the gap in r²SCAN is typically 0 to 15% below the measured edge of absorption, by our tests."], "values": {"electronic_permittivity": 3.1, "refractive_index": 1.76, "principal_refractive_indices": [1.725, 1.762, 1.798], "birefringence": 0.074, "reflectance_below_the_gap": 0.076, "electronic_polarisability_Å3_per_formula_unit": 10.2, "electronic_permittivity_tensor": [[2.97, 0, 0], [0, 3.1, 0], [0, 0, 3.23]], "born_charges_e": [{"site": "Ca1", "mean": 2.32, "tensor": [[1.83, -0.55, 0.16], [-0.5, 2.38, -0.34], [-0.05, 0.06, 2.76]]}, {"site": "Ca2", "mean": 2.45, "tensor": [[2.8, 0, 0.09], [0, 2.39, 0], [-0.11, 0, 2.15]]}, {"site": "Ti", "mean": 3.4, "tensor": [[2.94, 0, 0.05], [0, 3.36, 0], [0, 0, 3.91]]}, {"site": "O1", "mean": -1.99, "tensor": [[-2.6, 0, -0.43], [0, -1.56, 0], [-0.29, 0, -1.82]]}, {"site": "O2", "mean": -2.18, "tensor": [[-1.49, 0, -0.05], [0, -1.54, 0], [-0.06, 0, -3.51]]}, {"site": "O3", "mean": -2.0, "tensor": [[-1.74, 0.48, 0.27], [0.52, -2.52, -0.41], [0.2, -0.31, -1.74]]}]}, "structure": {"cell": {"a": 11.358, "b": 6.754, "c": 5.39}, "sites": [["Ca", "4a", 0, 0, 0], ["Ca", "4c", 0.2224, 0.25, 0.493], ["Ti", "4c", 0.4038, 0.25, 0.9352], ["O", "4c", 0.0478, 0.25, 0.7152], ["O", "4c", 0.4071, 0.25, 0.2756], ["O", "8d", 0.1633, 0.5397, 0.2803]], "relaxed_in": "r²SCAN", "starting_structure": "a guess, made by putting other elements into another crystal's structure, and relaxing or resizing it with learned potentials"}, "ground_state": {"method": "r²SCAN", "program": "dft", "energy_above_hull_meV_per_atom": 0, "magnetic_order": "none"}, "run_times": {"this_property": ["HSE06 single point (28 atoms, 8 k-points): 74 s on 16 vCPUs (AMD EPYC).", "HSE06 DFPT permittivity and Born charges with their ground state (28 atoms, 8 k-points): 9.5 min on 16 vCPUs (AMD EPYC).", "Together these used 2.9 vCPU-hours."]}}